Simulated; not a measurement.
{"formula": "SrCu2O4", "space_group": "I4_1/a", "property": "point defect", "of": {"defect": "La on Sr's site"}, "method": {"name": "r²SCAN supercell at one k-point, searched from several starting structures in PBEsol, corrected for its size, and set against HSE06's band edges", "program": "VASP 6.6.1, with our DFT code for the band edges and the permittivity, and pydefect 0.10.1 for the correction"}, "notes": ["Charges from +1 to −1 were calculated, in a supercell of 70 atoms whose images lie 9.5 Å apart. There, at one mean-value k-point, away from Γ, VASP relaxed ten defect structures with PBEsol, and then, with r²SCAN, the best at each charge that the defect held. A relaxation stops, often at its first step in the second functional, once it is predicted to gain under 4 meV more in the first or 8 meV in the second, and that gain is counted. One that runs out of steps may have up to 50 meV left. The size correction (after Kumagai and Oba) uses a static permittivity of 9.6 to 14.7 by axis.", "Only the nearest neighbours are listed, so longer bonds may be left out.", "The remaining notes are on the crystal's structure and ground state.", "In our tests on oxides and fluorides of Cu or Ag that is beyond divalent, the gap in r²SCAN was typically 45 to 65% narrower than HSE06's, which may itself be too wide."], "caution": "Some of these results are doubtful; see the notes after them.", "structure": {"origin_choice": 2, "cell": {"a": 5.954, "c": 9.464}, "sites": [["Sr", "4a", 0, 0.25, 0.125], ["Cu", "8d", 0, 0, 0.5], ["O", "16f", 0.1426, 0.0103, 0.3283]], "relaxed_in": "r²SCAN", "starting_structure": "a calculated one, made by putting other elements into a structure from the Materials Project or the Crystallography Open Database and relaxing it with the learned potential PET-OMat"}, "values": {"host_band_gap_eV": 2.31, "stable_charges": [1, 0], "further_charges_may_be_stable": true, "transition_levels": [{"charges": "+1/0", "above_valence_band_eV": null, "below_conduction_band_eV": null}], "formation_energy_with_fermi_level_at_valence_band_top_eV": {"+1": -1.93, "0": null}, "formation_energy_with_fermi_level_in_mid_gap_eV": -0.77, "growth_for_these_energies": {"chemical_potentials_from_elements_at_0_K_eV": {"La": -7.95, "Sr": -5.26}, "in_equilibrium_with": ["solid CuO from the Materials Project", "solid LaCu₂O₄ from the Materials Project", "solid SrCuO₂ from the Materials Project"]}}, "ground_state": {"method": "r²SCAN", "program": "our DFT code", "energy_above_hull_meV_per_atom": 0, "magnetic_order": "none"}, "notes_on_the_results": {"notes": ["Aligned by the mean electrostatic potential, HSE06's valence-band top lies 1.01 eV below r²SCAN's, and its conduction-band bottom 0.33 eV above r²SCAN's, whose gap is 0.97 eV with the supercell's settings. Unless it is said below, a deep level stays put while those edges move, so its depth changes by that edge's shift.", "The level (+1/0) isn't settled: at a charge of 0, the search for a trapped electron found only one that has at most a quarter of its orbital on any one atom, and whose depth this method can't give. It isn't known whether the defect can turn negative.", "At a charge of +1, it has 8 O at 2.48 to 2.53 Å, where Sr had 8 O at 2.54 to 2.60 Å.", "By these energies the crystal can't form from O₂ at 1000 K and 1 bar (−1.10 eV for O), so the growth that needs the least of that gas is taken, whether or not it is the best.", "Where La has a partly filled d or f shell, its levels are less sure, since r²SCAN misplaces such a shell. At a charge of −1 the extra electrons spread widely from each of the search's usual starting structures that settled in PBEsol, whose conduction band lies too low. So four distorted starting structures were relaxed again at a k-point where that band lies 0.07 eV higher. None gave a settled structure with those electrons localised in the gap. A DX centre isn't ruled out.", "These further numbers aren't settled. At a charge of 0 the search for a trapped electron found one that is bound by 0.29 eV, but only 23% of it lies on its leading atom. The distortion that traps the electron costs 0.23 eV, so that its light would peak at 1.79 eV.", "These numbers aren't settled, and are only for information. With the Fermi level at the valence-band top, the formation energy came out at 0.16 eV or less at a charge of 0. A bound isn't a run's energy, but that of the next charge with a weakly bound carrier added.", "With the Fermi level less than 1.93 eV above the valence-band top its energy is below zero, so it would form until it had pushed the Fermi level back."], "on_the_method": {"known_error": "Twenty donors' levels were 0.15 eV from measured ones on average, but the seven deeper than 0.1 eV were 0.4 off and the worst 1.4; formation energies were 0.5 eV off for Schottky and Frenkel pairs, nearly all in halides, and a like calculation of neutral oxygen vacancies was 0.8 eV off."}}, "run_times": {"this_property": ["Our DFT code, r²SCAN single point (14 atoms, 4×4×4 k-mesh): 5 s on 4 vCPUs (Intel Xeon 6975P-C).", "Our DFT code, HSE06 single point with band energies (14 atoms, 5×5×5 k-mesh, bands at 1 k-point): 53 s on 16 vCPUs (Intel Xeon).", "Our DFT code, r²SCAN single point with band energies (14 atoms, 5×5×5 k-mesh, bands at 4 k-points): 5 s on 4 vCPUs (AMD EPYC).", "Our DFT code, r²SCAN DFPT Γ-point phonons, permittivity and Born charges with their ground state (14 atoms, 128 k-points, further k-points of its own for the field's response): 48 s on 16 vCPUs (Intel Xeon).", "pydefect, finite-size charge corrections, 16 runs: 1 to 3 s each on 4 vCPUs (AMD EPYC), summing to 32 s.", "Its runs, timed or not, include those on the perfect crystal, and any on an element, but not those behind its hull of competing phases."]}}